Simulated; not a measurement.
{"formula": "Tl2PbBeCl6", "space_group": "R3", "property": "refractive index and optical absorption", "method": {"name": "r²SCAN+rVV10 by independent particles, moved to HSE06's gap, without excitons, local fields, phonons or spin–orbit coupling", "program": "dft", "known_error": "In our tests on 54 crystals with direct gaps over 1.2 eV, it missed the refractive index measured below the gap by 3% on average, while Abbe numbers were about a quarter too high, and absorption near the edge was often only half the measured."}, "notes": ["If p, d or f levels of Tl and Pb form a band edge, spin–orbit coupling mixes them, which can brighten a weak or forbidden transition, though not one that parity forbids, and can shrink the spread between polarisations.", "The onsets share the error of HSE06's gap. In our tests on ten halides of Tl or Pb, HSE06 without spin–orbit coupling missed the measured gap by 0.3 eV on average, either way.", "In our tests on five halides of Tl or Pb, HSE06's gap with the coupling was 0.4 to 1.0 eV narrower than the measured one.", "Coordinates of k are in the reciprocal axes of the conventional cell.", "The remaining notes are on the crystal's structure and ground state.", "Without spin–orbit coupling, the gap in r²SCAN+rVV10 of a halide of Tl or Pb is typically about 10% too narrow.", "With spin–orbit coupling a gap in r²SCAN+rVV10 is usually too narrow, so it needn't be nearer the real one than the gap without."], "caution": "Some of these results are doubtful; see the notes after them.", "structure": {"cell": {"a": 7.356, "c": 19.475}, "sites": [["Tl", "3a", 0, 0, 0], ["Tl", "3a", 0, 0, 0.4835], ["Pb", "3a", 0, 0, 0.7078], ["Be", "3a", 0, 0, 0.2651], ["Cl", "9b", -0.0095, 0.5835, 0.4457], ["Cl", "9b", 0.044, 0.4468, 0.9381]], "relaxed_in": "r²SCAN+rVV10", "starting_structure": "a calculated one from the Alexandria database"}, "values": {"refractive_index_at_long_wavelengths": 1.88, "electronic_permittivity": 3.55, "refractive_index_at_589_nm": 1.93, "refractive_index_at_589_nm_by_polarisation": {"across c": 1.95, "along c": 1.89}, "birefringence_at_long_wavelengths": 0.057, "birefringence_at_589_nm": 0.061, "abbe_number": 25, "onset_of_direct_absorption_at_1_per_μm_eV": 4.88, "onset_above_band_gap_eV": 0.13, "onset_of_direct_absorption_at_10_per_μm_eV": 5.14, "direct_absorption_at_589_nm_per_μm": 0, "efficiency_of_an_ideal_solar_cell_0.5_μm_thick_by_direct_absorption_percent": 0.0}, "ground_state": {"method": "r²SCAN+rVV10", "program": "dft", "energy_above_hull_meV_per_atom": 123, "magnetic_order": "none"}, "notes_on_the_results": {"notes": ["Every transition is moved up by 0.62 eV, which makes the least direct gap 4.75 eV, as in HSE06. That is also its band gap.", "The transition across r²SCAN+rVV10's least direct gap, at the zone-boundary point k = (0, 0, 1.5), is weak: its Kane energy 2|p|²/m is 0.03 eV, as a mean over polarisations (0.00 across c and 0.10 along c). The first transition at that point whose mean Kane energy is 1 eV or more lies 0.41 eV higher.", "Some polarisation reaches 1 per μm at 4.81 eV, and at 5.05 eV all of them do, a spread of 0.25 eV. By axis, it is first reached at 5.05 eV across c and 4.81 eV along c.", "Up to 12 eV, the mean ε₂, smoothed by 0.1 eV, has a peak of 8.5 at 7.0 eV.", "Spin–orbit coupling, which is left out, narrows the least direct gap by 0.28 eV, and may move the onsets by as much.", "The remaining notes are on the crystal's structure and ground state.", "The crystal's relaxation moved far from the starting structure."]}, "run_times": {"this_property": ["HSE06 single point with band energies (10 atoms, 16 k-points, bands at 2 k-points): 19 s on 16 vCPUs (Intel Xeon).", "r²SCAN+rVV10 single point with independent-particle optics (10 atoms, 4×4×4 k-mesh, 96 bands, k·p interpolation between the k-points): 35 s on 4 vCPUs (Intel Xeon).", "r²SCAN+rVV10 single point with independent-particle optics (10 atoms, 4×4×4 k-mesh, 1 k-point for the optics, 26 empty bands): 38 s on 4 vCPUs (Intel Xeon).", "Together these used 9.9 vCPU-minutes."]}}